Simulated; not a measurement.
{"formula": "Cr4RuRh", "space_group": "F-43m", "property": "optical response and colour of a metal", "method": {"name": "r²SCAN", "program": "dft", "known_error": "In our tests on 21 metals, its reflectance near 633 nm missed the measured one by 4 percentage points in the median, but by 19 to 28 in copper, TiN and AuAl₂, and in an earlier test by 38 in VN."}, "notes": ["The spectrum is that of independent particles, without local fields or spin–orbit coupling. The free electrons' damping isn't calculated, but taken as 0.1 eV. The transitions between bands are smeared by 0.1 eV, and their lifetimes, which would smooth peaks and dips, are left out.", "A reflectance is a flat surface's at normal incidence, and the colour is that of its mirror reflection in daylight. They and ε are means over polarisations. The film is free-standing and has that mean ε, and the sunlight is AM1.5G. The sphere is far smaller than the wavelength, and a value for a range is a mean over photon energy.", "These are the figures of the magnetic order that is given, and can change much with that order. The plasma energy and colour can be far off if the moments are false. Its magnetic order, with its orbitals, has less symmetry than the structure, and so adds to any difference between polarisations. Domains, or warmth, would average that part out.", "The lowest plasmon is taken as the first energy at which ε₁ rises through zero with an ε₂ under 2, or under 5 if that zero is sharp. The strongest peak of energy loss can lie far higher. Over 8 eV ε₁ often grazes zero, so the plasmon can be many eV wide, and another zero could have counted. Its energy hasn't been tested against measurement.", "The remaining notes are on the crystal's structure and ground state.", "r²SCAN puts the magnetic metals Cr, Fe and Co too low in energy beside many of their compounds, so one that has been made can seem unstable, most of all where that element is among its competing phases."], "caution": "The crystal's structure or ground state is in some doubt; see the notes after the results.", "structure": {"cell": {"a": 6.626}, "sites": [["Cr", "16e", 0.6253, 0.6253, 0.6253], ["Ru", "4a", 0, 0, 0], ["Rh", "4c", 0.25, 0.25, 0.25]], "relaxed_in": "r²SCAN", "starting_structure": "a calculated one from the Alexandria database"}, "values": {"unscreened_plasma_energy_of_free_electrons_eV": 4.5, "lowest_plasmon_eV": 11.04, "interband_onset_eV": null, "reflectance_percent": {"450 nm": 67, "550 nm": 68, "633 nm": 65, "650 nm": 65}, "permittivity_at_633_nm": {"ε1": 4.3, "ε2": 47}, "interband_ε2": {"0.5 eV": 114, "0.75 eV": 75, "1 eV": 63, "1.25 eV": 46, "1.5 eV": 50, "2 eV": 48, "3 eV": 26, "5 eV": 11}, "colour_CIELAB": {"L*": 86, "a*": -2, "b*": 0, "C*": 2}, "sunlight_absorbed_by_an_opaque_piece_percent": 32, "daylight_through_a_10_nm_film_percent": 8, "absorption_of_a_small_sphere_in_water_um2_per_um3": {"400 to 700 nm": 7.1, "700 to 1350 nm": 2.7}, "mean_interband_ε2_from_800_to_2500_nm": 65}, "ground_state": {"method": "r²SCAN", "program": "dft", "energy_above_hull_meV_per_atom": 224, "magnetic_order": "antiferromagnetic", "kind_of_order_is_decided_in_this_method": false}, "notes_on_the_results": {"notes": ["The mean ε₁ first rises through zero at 1.15 eV, but with an ε₂ of 48 that is too damped to count as a plasmon. The lowest zero that is sharp, or has little loss, is the plasmon at 11.04 eV.", "The mean ε₂ of the transitions between bands is already over 1 at 0.3 eV, the lowest energy that is looked at, so no onset is given. A clear window, in which it stays under 1 just above the plasmon, is looked for only where the plasmon lies under 5 eV.", "The absorption of a small sphere of it in water has no strong, clear peak between 0.5 and 5 eV, but rises to 32 μm² per μm³ by 5 eV. The sphere's plasmon needs ε₁ near −3.5 and a small ε₂.", "From 0.79 eV to 0.94 eV, ε₁ is negative for one polarisation and positive for another. But to count as hyperbolic it has to be larger in size than ε₂ in both, and no such range is 0.05 eV wide. Within that stretch it comes nearest at 0.88 eV, where ε is −9.0 + 75i at 45° from c and 3.5 + 74i along a.", "The remaining notes are on the crystal's structure and ground state.", "The magnetic order is undecided, since the lowest states are too close to rank with confidence. DFT often gives a metal weak moments that the real one lacks, so this one's may not be real."]}, "run_times": {"this_property": ["r²SCAN single point with independent-particle optics (6 atoms, 11×11×11 k-mesh, 99 bands, k·p interpolation between the k-points, spin-polarised): 81 s on 16 vCPUs (AMD EPYC)."]}}